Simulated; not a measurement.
{"formula": "Mg2Rh9Ir", "space_group": "P4/mmm", "property": "Bader charges", "method": {"name": "r²SCAN, with Bader's analysis of the density", "program": "our DFT code", "known_error": "In our tests on over 100 crystals, our DFT code's and VASP's mean charges of an element differed by 0.01 e in the median, and by about 0.3 e at most, in perchlorates, where our DFT code's match a calculation with all the electrons."}, "notes": ["Sites are numbered by element in the order of the structure's list, and are given only where an element's atoms differ by 0.05 e or more.", "A Bader charge is not an oxidation state: in a salt it's usually smaller, and in an alloy it also counts how the atoms share the space.", "Our own script averages the atoms' charges, and gives any maximum of the density on a bond between two like atoms of a non-metal or metalloid to those atoms.", "Electrons between the atoms, as in an electride, count as an atom's unless the density has a maximum there.", "The values leave out spin–orbit coupling."], "values": {"mean_charges_e": {"Mg": 1.62, "Rh": -0.35, "Ir": -0.1}, "charges_of_unlike_sites_e": {"Rh1": 0.05, "Rh2": -0.54, "Rh3": -0.57, "Rh4": -0.24}, "mean_basin_volumes_Å3": {"Mg": 4.9, "Rh": 16.0, "Ir": 15.0}}, "structure": {"cell": {"a": 3.818, "c": 11.603}, "sites": [["Mg", "2g", 0, 0, 0.334], ["Rh", "1c", 0.5, 0.5, 0], ["Rh", "2e", 0, 0.5, 0.5], ["Rh", "2h", 0.5, 0.5, 0.3309], ["Rh", "4i", 0, 0.5, 0.161], ["Ir", "1a", 0, 0, 0]], "relaxed_in": "r²SCAN", "starting_structure": "a calculated one from the Alexandria database"}, "ground_state": {"method": "r²SCAN", "program": "our DFT code", "energy_above_hull_meV_per_atom": 64, "magnetic_order": "none"}, "run_times": {"this_property": ["Our DFT code, r²SCAN single point with Bader charges (12 atoms, 486 k-points): 22 s on 4 vCPUs (AMD EPYC)."]}}